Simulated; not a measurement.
{"formula": "BaMgPd", "space_group": "Pnma", "property": "relaxed structure and formation energy", "method": {"name": "r²SCAN", "program": "dft", "known_error": "On alloys and other crystals with few anions or none in our tests, it missed measured formation enthalpies by 0.05 eV per atom and volumes by 1.5% on average. Its competing phases and elements may have used any of our builds. Put on one zero, their energies agreed within 0.13 meV per atom in nine of ten, but about one magnetic run in fifty ended in another state."}, "notes": ["A learned potential took the relaxation's first steps, and DFT finished it. No distortion of lower symmetry was looked for, except any that an order of spins or orbitals brings, so the crystal may be unstable against one.", "The hull is built from a list of measured and predicted phases of these elements, in the same method. Most of those were relaxed by a learned potential and then loosely by DFT, which in a few left the potential's cell as it was.", "In our tests the cohesive energies of 22 transition metals missed by 0.4 eV per atom on average, and a compound carries its elements' errors in proportion.", "The states at the Fermi level are averaged over about 0.1 eV.", "The formation energy is relative to bcc Ba, hcp Mg and fcc Pd (ferromagnetic in r²SCAN, unlike the real metal; the moments lower that metal by about 10 meV per Pd atom)."], "structure": {"cell": {"a": 7.925, "b": 4.54, "c": 9.251}, "sites": [["Ba", "4c", 0.0333, 0.25, 0.1797], ["Mg", "4c", 0.127, 0.25, 0.5512], ["Pd", "4c", 0.2865, 0.25, 0.8915]], "relaxed_in": "r²SCAN", "before_relaxation": {"source": "a calculated one from the Alexandria database", "space_group": "Pnma", "cell": {"a": 7.967, "b": 4.568, "c": 9.313}, "sites": [["Ba", "4c", 0.0306, 0.25, 0.1803], ["Mg", "4c", 0.1298, 0.25, 0.5526], ["Pd", "4c", 0.2869, 0.25, 0.8923]]}}, "values": {"formation_energy_eV_per_atom": -0.486, "energy_above_hull_meV_per_atom": 15, "cohesive_energy_eV_per_atom": 3.1, "band_gap_eV": 0.0, "states_at_fermi_level_per_eV_per_atom": 0.42, "unenhanced_sommerfeld_coefficient_mJ_per_K2_per_mol_of_atoms": 0.99, "density_g_per_cm3": 5.35, "volume_Å3_per_atom": 27.74, "magnetic_order": "none", "dimensions_of_bonding": 3, "is_polar": false, "nearest_neighbours_Å": {"Mg–Pd": 2.75, "Ba–Pd": 3.32}, "neighbours": {"Ba": "5 Pd (2 at 3.32, 1 at 3.34 and 2 at 3.47 Å), 6 Mg at 3.52 to 3.86 Å and 4 Ba (2 at 4.06 and 2 at 4.17 Å)", "Mg": "4 Pd (1 at 2.75, 2 at 2.79 and 1 at 3.39 Å), 2 Mg at 3.18 Å and 6 Ba at 3.52 to 3.86 Å", "Pd": "4 Mg (1 at 2.75, 2 at 2.79 and 1 at 3.39 Å) and 5 Ba (2 at 3.32, 1 at 3.34 and 2 at 3.47 Å)"}, "lowest_mixture_of_other_formulas": [{"formula": "BaMg2Pd", "space_group": "Cmcm", "share_of_atoms": 0.444, "formation_energy_eV_per_atom": -0.43, "structure_is_by_analogy": true}, {"formula": "Ba2Pd", "space_group": "R3m", "share_of_atoms": 0.333, "formation_energy_eV_per_atom": -0.452, "structure_is_from": "OQMD"}, {"formula": "MgPd", "space_group": "Pm-3m", "share_of_atoms": 0.222, "formation_energy_eV_per_atom": -0.717, "structure_is_from": "the Materials Project"}], "energy_above_that_mixture_meV_per_atom": 15}, "notes_on_the_results": {"notes": ["Another structure of this formula, one from OQMD in space group P4/nmm, lies 8 meV per atom below the crystal. That structure has a formation energy of −0.495 eV per atom and 28.4 Å³ per atom, and is listed with 6 atoms in its primitive cell. On its own mesh of k-points, that structure's gap is zero in r²SCAN.", "The relaxed crystal is itself among the listed phases, one built by analogy with a form of CaMgPd.", "No lower state came from starting with parallel spins."]}, "run_times": {"relaxation_and_ground_state": ["The learned potential PET-MAD, first guess at the structure, which DFT may not use (12 atoms): 13 s on 4 vCPUs (AMD EPYC).", "r²SCAN single point, 4 runs (12 atoms): from 12 s (108 k-points, light settings) to 27 s (108 k-points, spin-polarised, light settings) on 4 vCPUs (AMD EPYC), summing to 77 s.", "r²SCAN single point (12 atoms, 270 k-points): 13 s on 16 vCPUs (AMD EPYC).", "r²SCAN relaxation (12 atoms, 108 k-points, 6 steps): 10 s on 16 vCPUs (AMD EPYC).", "r²SCAN single point with band energies (12 atoms, 144 k-points, bands at 137 k-points): 12 s on 16 vCPUs (AMD EPYC).", "Together these used 15 vCPU-minutes."]}}